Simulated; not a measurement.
{"formula": "LiCuP3O9", "space_group": "P-1", "property": "band gap", "method": {"name": "HSE06, without phonons or spin–orbit coupling", "program": "dft", "known_error": "In our tests on nine magnetic oxides of copper, HSE06's gap was always wider than the measured one, by 1.4 eV on average."}, "notes": ["The least direct gap is taken within one spin.", "HSE06's band edges were sought on its k-mesh, at points where the ground state's bands lie at or near their edges, and where its own levels pointed to a narrower gap. So a place that symmetry doesn't fix is usually taken from those bands, and is only rough.", "Excitations within a partly filled d shell can absorb light far below this gap.", "Coordinates of k are in the reciprocal axes of the conventional cell.", "The remaining notes are on the crystal's structure and ground state.", "A real form can lie above another if it is made at high pressure or temperature. DFT can also misrank two forms, as r²SCAN puts rutile above anatase, and hcp Co above bcc.", "r²SCAN can choose the wrong magnetic order, or give one to a crystal that really has none."], "caution": "The crystal's structure or ground state is in some doubt; see the notes after the results.", "values": {"band_gap_eV": 4.53, "gap_type": "between opposite spins", "valence_top_at": "zone-boundary point k = (0.5, −0.5, 0)", "conduction_bottom_at": "Γ", "least_direct_gap_eV": 4.59, "least_direct_gap_at": "near k = (−0.09, 0.13, 0.16)", "sizes_of_the_largest_moments_within_atomic_spheres_μB": {"Cu": 0.81}}, "structure": {"cell": {"a": 9.401, "b": 9.463, "c": 9.493, "alpha": 106.28, "beta": 106.5, "gamma": 112.12}, "sites": [["Li", "2i", 0.1388, 0.3379, 0.1825], ["Li", "2i", 0.1521, 0.5682, 1.0023], ["Cu", "2i", 0.2413, 0.7307, 0.7833], ["Cu", "2i", 0.3981, 0.2066, 0.2844], ["P", "2i", 0.0168, 0.646, 0.399], ["P", "2i", 0.0781, 0.8345, 0.2041], ["P", "2i", 0.1829, 0.0697, 0.911], ["P", "2i", 0.3126, 0.4175, 0.577], ["P", "2i", 0.453, 0.715, 0.3452], ["P", "2i", 0.4896, 0.104, 0.8529], ["O", "2i", 0.0064, 0.6744, 0.0554], ["O", "2i", 0.0579, 0.517, 0.751], ["O", "2i", 0.0653, 0.114, 0.7938], ["O", "2i", 0.112, 0.8003, 0.3631], ["O", "2i", 0.1065, 0.8843, 0.8574], ["O", "2i", 0.1325, 0.3244, 0.5796], ["O", "2i", 0.1379, 0.6697, 0.5536], ["O", "2i", 0.2375, 0.9815, 0.2399], ["O", "2i", 0.2343, 0.1859, 0.0839], ["O", "2i", 0.2888, 0.5748, 0.2058], ["O", "2i", 0.2894, 0.3733, 0.4061], ["O", "2i", 0.3439, 0.1414, 0.8727], ["O", "2i", 0.3423, 0.7572, 0.0069], ["O", "2i", 0.3934, 0.3202, 0.653], ["O", "2i", 0.4079, 0.5997, 0.7004], ["O", "2i", 0.4592, 0.7702, 0.5103], ["O", "2i", 0.4465, 0.9268, 0.8258], ["O", "2i", 0.4856, 0.1212, 0.6914]], "relaxed_in": "r²SCAN", "starting_structure": "a measured one from the Crystallography Open Database"}, "ground_state": {"method": "r²SCAN", "program": "dft", "energy_above_hull_meV_per_atom": 11, "band_gap_eV": 1.52, "magnetic_order": "ferromagnetic", "kind_of_order_is_decided_in_this_method": false}, "notes_on_the_results": {"notes": ["The valence top is in the majority spin, and the conduction bottom in the other.", "The remaining notes are on the crystal's structure and ground state.", "The crystal lies 11 meV per atom above another structure of this formula, a measured one (COD 2107407) in space group P2_12_12_1.", "The magnetic order is undecided, since the lowest states are too close to rank with confidence.", "The gap depends on the order: in r²SCAN and on the same k-points, another state, with opposed spins and no net moment, has a gap that is 0.06 eV wider."]}, "run_times": {"this_property": ["HSE06 single point with band energies (56 atoms, 18 k-points, bands at 7 k-points, spin-polarised): 3.0 min on 32 vCPUs (Intel Xeon)."]}}